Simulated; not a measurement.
{"formula": "Y2Ru2Si2B", "space_group": "C2/m", "property": "relaxed structure and formation energy", "method": {"name": "r²SCAN", "program": "dft", "known_error": "On alloys and other crystals with few anions or none in our tests, it missed measured formation enthalpies by 0.05 eV per atom and volumes by 1.5% on average. Its competing phases and elements may have used one too. Put on one zero, their energies agreed within 0.13 meV per atom in nine of ten, but about one magnetic run in fifty ended in another state."}, "notes": ["A learned potential took the relaxation's first steps, and DFT finished it. No distortion of lower symmetry was looked for, except any that an order of spins or orbitals brings, so the crystal may be unstable against one.", "The hull is built from a list of measured and predicted phases of these elements, in the same method. Most of those were relaxed by a learned potential and then loosely by DFT, which in a few left the potential's cell as it was.", "In our tests the cohesive energies of 22 transition metals missed by 0.4 eV per atom on average, and a compound carries its elements' errors in proportion.", "The states at the Fermi level are averaged over about 0.1 eV.", "Our list of phases has no other structure of this formula, so none was compared."], "structure": {"cell": {"a": 10.787, "b": 4.142, "c": 6.928, "beta": 128.83}, "sites": [["Y", "4i", 0.4358, 0, 0.1731], ["Ru", "4i", 0.2123, 0, 0.3172], ["Si", "4i", 0.1558, 0, 0.6009], ["B", "2a", 0, 0, 0]], "relaxed_in": "r²SCAN", "before_relaxation": {"source": "a calculated one from the Alexandria database", "space_group": "C2/m", "cell": {"a": 10.821, "b": 4.153, "c": 6.94, "beta": 128.7}, "sites": [["Y", "4i", 0.4347, 0, 0.1714], ["Ru", "4i", 0.213, 0, 0.3177], ["Si", "4i", 0.1537, 0, 0.6006], ["B", "2a", 0, 0, 0]]}}, "values": {"formation_energy_eV_per_atom": -0.899, "energy_above_hull_meV_per_atom": 0, "cohesive_energy_eV_per_atom": 6.09, "band_gap_eV": 0.0, "states_at_fermi_level_per_eV_per_atom": 0.35, "unenhanced_sommerfeld_coefficient_mJ_per_K2_per_mol_of_atoms": 0.83, "density_g_per_cm3": 6.16, "volume_Å3_per_atom": 17.22, "magnetic_order": "none", "dimensions_of_bonding": 3, "is_polar": false, "nearest_neighbours_Å": {"Ru–B": 1.94, "Ru–Si": 2.37, "Y–B": 2.69}, "neighbours": {"Y": "2 B at 2.69 Å (101° apart), 5 Si (2 at 3.11, 1 at 3.13 and 2 at 3.14 Å), 6 Ru at 3.13 to 3.40 Å and 1 Y at 3.44 Å [1 more Si at 3.63 Å]", "Ru": "1 B at 1.94 Å, 3 Si (2 at 2.37 and 1 at 2.40 Å), 2 Ru at 2.96 Å and 6 Y at 3.13 to 3.40 Å", "Si": "3 Ru (2 at 2.37 and 1 at 2.40 Å), 1 Si at 2.71 Å and 5 Y (2 at 3.11, 1 at 3.13 and 2 at 3.14 Å) [1 more Y at 3.63 Å]", "B": "2 Ru at 1.94 Å (180° apart) and 4 Y at 2.69 Å [BRu₂Y₄ octahedron, angles 79 to 101°]"}, "lowest_mixture_of_other_formulas": [{"formula": "YRuSi", "space_group": "P4/nmm", "share_of_atoms": 0.357, "formation_energy_eV_per_atom": -0.886, "structure_is_by_analogy": true}, {"formula": "YRu2Si2", "space_group": "I4/mmm", "share_of_atoms": 0.238, "formation_energy_eV_per_atom": -0.97, "structure_is_from": "the Materials Project"}, {"formula": "Y2RuB6", "space_group": "Pbam", "share_of_atoms": 0.214, "formation_energy_eV_per_atom": -0.732, "structure_is_from": "the Materials Project"}, {"formula": "Y3Ru2Si3", "space_group": "Cmcm", "share_of_atoms": 0.191, "formation_energy_eV_per_atom": -0.914, "structure_is_from": "our own calculations"}], "energy_above_that_mixture_meV_per_atom": -21}, "notes_on_the_results": {"notes": ["The formation energy is relative to hcp Y (ferromagnetic in r²SCAN, unlike the real metal; the moments lower that metal by about 40 meV per Y atom), hcp Ru, diamond Si and α-rhombohedral B.", "The relaxed crystal is itself among the listed phases, one from Alexandria.", "No lower state came from starting with parallel or opposed spins."]}, "run_times": {"relaxation_and_ground_state": ["The learned potential PET-MAD, first guess at the structure, which DFT may not use (7 atoms): 15 s on 4 vCPUs (AMD EPYC).", "r²SCAN single point, 8 runs (7 atoms): from 9 s (288 k-points, light settings) to 23 s (288 k-points, spin-polarised, light settings) on 4 vCPUs (AMD EPYC), summing to 1.9 min.", "r²SCAN single point, 4 runs (14 atoms, spin-polarised, light settings): from 8 s (144 k-points) to 15 s (160 k-points) on 16 vCPUs (AMD EPYC), summing to 47 s.", "r²SCAN relaxation (7 atoms, 360 k-points, 6 steps): 11 s on 16 vCPUs (AMD EPYC).", "r²SCAN single point with band energies (7 atoms, 360 k-points, bands at 505 k-points): 11 s on 16 vCPUs (AMD EPYC).", "Together these used 27 vCPU-minutes."]}}